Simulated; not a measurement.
{"material": "amorphous Nb₀.₉B₀.₁O₁.₇₅N₀.₄₄ on GaN", "family": "amorphous insulators on GaN and silicon carbide", "design": {"channel": "GaN", "host": "Nb", "guest": "B", "share": 0.1, "nitrogen": 0.2}, "what": "one cell of amorphous Nb₀.₉B₀.₁O₁.₇₅N₀.₄₄", "formula": "Nb29B3N14O56", "method": "Quenched from the melt with the learned potential PET-MAD, which also gave the vibrations, and relaxed with its cell in r²SCAN (our DFT code). The gap with vibrations is from one snapshot, so its difference from the gap at rest is noisy. A gap is at Γ. It passes over one filled level for every 20 anions, and up to as many empty ones that are spread over fewer than ten atoms. The optical permittivity is from r²SCAN in VASP.", "check_against_measurements": {"summary": "Barriers for holes were compared with 18 photoemission values from three groups, mostly of simple oxides on GaN. A change of insulator within one group's values was 0.63 eV off, against 1.03 eV for predicting no change, but among the metal oxides alone it was hardly better than predicting no change. Barriers for electrons failed the same check (1.6 eV off, no better than no change), and oxynitrides, the interface's own dipole and the other properties are unchecked.", "properties": {"barrier for holes": {"bar": "missed, with an error in a change of 0.63 eV, where 0.5 was allowed and predicting no change gives 1.03", "least_change_taken_as_resolved": "0.65 eV"}}, "failed": {"barrier for electrons": "an error in a change of 1.63 eV, against a bar of 0.50 and 1.60 for predicting no change"}}, "known_limit": "Against 12 measured cases on GaN and SiC, ten of this method's conduction edges were within about 0.8 eV, as often high as low. MgO's was about 3 eV too low, and that of an oxide of Al and Ti 1.5 eV too high. So a change in the barrier for electrons between insulators was no better than predicting none.", "caveats": ["By our own rule, a cell is partly crystallised if its cations' strongest Bragg peak is over half a perfect crystal's. Glassy ones have 0.15 to 0.4 of it, and some lie between.", "The hybrid's gaps of these glasses can miss those of real films by about 2 eV either way. Silica's is 9.9 eV against a measured 8.9 (Afanas'ev and Stesmans, 2000), and MgO's barriers on GaN are 2.3 eV for holes and 0.1 for electrons, against a measured 1.2 and 2.8 (Supardan and colleagues, 2019)."], "quench_ps": 13.8, "partly_crystallised": false, "gap_ev": {"r2scan": 2.739, "hse06": 3.578, "dielectric_dependent_pbe0": 4.201, "dielectric_dependent_pbe0_with_vibrations": 3.91}, "cations": {"B": {"anions_around": 3.0, "median_bond_angstrom": 1.411}, "Nb": {"anions_around": 5.31, "median_bond_angstrom": 1.965}}, "largest_force_left_ev_angstrom": 0.057, "structure_from_learned_potential": {"lattice_angstrom": [[11.872, 0.0, 0.0], [0.0, 11.872, 0.0], [0.0, 0.0, 11.872]], "sites_fractional": [["O", 0.0218, 0.2563, 0.5369], ["O", 0.7628, 0.1064, 0.8155], ["O", 0.3926, 0.1447, 0.418], ["N", 0.7637, 0.5913, 0.6592], ["Nb", 0.4397, 0.1403, 0.0397], ["O", 0.8683, 0.1447, 0.6327], ["N", 0.2532, 0.4864, 0.0539], ["O", 0.2705, 0.3621, 0.7704], ["O", 0.3665, 0.7017, 0.2844], ["Nb", 0.9772, 0.3951, 0.6055], ["B", 0.0329, 0.2694, 0.8761], ["Nb", 0.1289, 0.4577, 0.7983], ["O", 0.9699, 0.4711, 0.467], ["O", 0.9704, 0.4939, 0.7579], ["Nb", 0.5434, 0.3772, 0.1896], ["O", 0.1912, 0.1095, 0.2997], ["O", 0.1689, 0.8374, 0.6779], ["Nb", 0.3129, 0.5911, 0.9637], ["O", 0.742, 0.18, 0.0266], ["O", 0.1912, 0.1316, 0.7415], ["O", 0.0016, 0.0294, 0.7794], ["O", 0.4953, 0.291, 0.0633], ["O", 0.4101, 0.6817, 0.066], ["O", 0.6334, 0.9671, 0.2389], ["Nb", 0.6995, 0.0328, 0.9528], ["O", 0.4019, 0.176, 0.8884], ["Nb", 0.8127, 0.2588, 0.1435], ["Nb", 0.58, 0.8258, 0.8444], ["O", 0.411, 0.1919, 0.6379], ["N", 0.4954, 0.8566, 0.1305], ["O", 0.0491, 0.9612, 0.2163], ["O", 0.2259, 0.7464, 0.9874], ["N", 0.1202, 0.0624, 0.0311], ["N", 0.0294, 0.968, 0.586], ["Nb", 0.2137, 0.7369, 0.3035], ["Nb", 0.7723, 0.7434, 0.6315], ["O", 0.8988, 0.7535, 0.066], ["B", 0.5629, 0.9546, 0.1507], ["Nb", 0.2949, 0.2325, 0.3173], ["Nb", 0.0529, 0.7246, 0.0292], ["O", 0.603, 0.0845, 0.6202], ["O", 0.029, 0.8523, 0.8972], ["Nb", 0.5127, 0.7001, 0.2054], ["N", 0.7095, 0.8641, 0.9515], ["O", 0.6254, 0.7913, 0.6969], ["Nb", 0.0187, 0.8669, 0.7198], ["Nb", 0.209, 0.0289, 0.1605], ["Nb", 0.792, 0.5042, 0.7893], ["Nb", 0.7545, 0.0365, 0.6296], ["O", 0.8624, 0.1357, 0.2397], ["N", 0.8674, 0.9956, 0.0385], ["O", 0.3537, 0.1325, 0.1758], ["O", 0.2593, 0.8799, 0.1769], ["O", 0.9392, 0.7439, 0.6665], ["N", 0.5655, 0.0472, 0.0648], ["O", 0.2042, 0.2871, 0.1708], ["O", 0.4342, 0.3197, 0.2872], ["O", 0.8123, 0.9068, 0.6989], ["N", 0.1755, 0.621, 0.399], ["N", 0.0968, 0.3537, 0.9282], ["O", 0.6334, 0.4927, 0.8286], ["O", 0.8219, 0.8834, 0.2901], ["Nb", 0.055, 0.1311, 0.6361], ["Nb", 0.8487, 0.2425, 0.7869], ["O", 0.6702, 0.6847, 0.1375], ["Nb", 0.1119, 0.4765, 0.3806], ["N", 0.0136, 0.2694, 0.7524], ["O", 0.451, 0.5354, 0.8974], ["O", 0.5853, 0.9951, 0.8464], ["O", 0.2166, 0.5817, 0.8263], ["O", 0.5466, 0.96, 0.4462], ["O", 0.5217, 0.5329, 0.1952], ["O", 0.7601, 0.9937, 0.481], ["O", 0.8023, 0.3545, 0.88], ["O", 0.4218, 0.8303, 0.8825], ["O", 0.3536, 0.9609, 0.5865], ["O", 0.0476, 0.5857, 0.9825], ["O", 0.3328, 0.0023, 0.019], ["O", 0.9591, 0.1895, 0.9232], ["O", 0.1273, 0.4438, 0.6327], ["Nb", 0.1903, 0.9384, 0.5459], ["Nb", 0.121, 0.3954, 0.1015], ["O", 0.7447, 0.7702, 0.4818], ["N", 0.6947, 0.342, 0.2148], ["O", 0.1945, 0.8618, 0.4097], ["N", 0.0729, 0.4762, 0.2341], ["Nb", 0.6784, 0.8877, 0.3771], ["O", 0.8199, 0.608, 0.9052], ["Nb", 0.461, 0.0622, 0.5345], ["Nb", 0.3195, 0.2173, 0.7588], ["Nb", 0.7464, 0.7153, 0.0073], ["B", 0.5603, 0.5658, 0.8774], ["N", 0.6046, 0.6769, 0.9104], ["O", 0.1801, 0.0978, 0.5333], ["O", 0.1084, 0.7178, 0.1812], ["O", 0.585, 0.7623, 0.3309], ["Nb", 0.9996, 0.02, 0.9457], ["O", 0.9425, 0.334, 0.1117], ["O", 0.2187, 0.3465, 0.3926], ["Nb", 0.3587, 0.843, 0.0296], ["Nb", 0.8994, 0.9859, 0.2002], ["O", 0.823, 0.3619, 0.6683]]}, "structure_after_r2scan": {"lattice_angstrom": [[11.601, 0.109, -0.177], [0.109, 12.04, 0.036], [-0.177, 0.036, 11.951]], "sites_fractional": [["O", 0.0185, 0.2542, 0.5369], ["O", 0.7629, 0.1058, 0.813], ["O", 0.3884, 0.1407, 0.4196], ["N", 0.7632, 0.5931, 0.6572], ["Nb", 0.4366, 0.1393, 0.044], ["O", 0.8648, 0.1489, 0.6337], ["N", 0.2567, 0.4866, 0.0535], ["O", 0.2804, 0.3605, 0.7734], ["O", 0.3708, 0.7055, 0.2867], ["Nb", 0.9764, 0.3921, 0.6051], ["B", 0.0346, 0.2684, 0.8736], ["Nb", 0.1351, 0.4529, 0.7992], ["O", 0.9707, 0.4689, 0.4674], ["O", 0.9718, 0.4913, 0.7572], ["Nb", 0.5389, 0.3758, 0.1899], ["O", 0.185, 0.1157, 0.2975], ["O", 0.1725, 0.8418, 0.6832], ["Nb", 0.3123, 0.5922, 0.9645], ["O", 0.7364, 0.1824, 0.0171], ["O", 0.1939, 0.134, 0.7405], ["O", 0.0039, 0.0318, 0.78], ["O", 0.4875, 0.2896, 0.0663], ["O", 0.4097, 0.6838, 0.0675], ["O", 0.627, 0.9696, 0.2442], ["Nb", 0.6955, 0.0334, 0.9492], ["O", 0.4049, 0.1694, 0.89], ["Nb", 0.8141, 0.2558, 0.1348], ["Nb", 0.5744, 0.8297, 0.8417], ["O", 0.4153, 0.1861, 0.6391], ["N", 0.4988, 0.8543, 0.1272], ["O", 0.052, 0.9578, 0.2221], ["O", 0.2228, 0.7459, 0.9858], ["N", 0.1184, 0.0653, 0.034], ["N", 0.0225, 0.9686, 0.5877], ["Nb", 0.2159, 0.7381, 0.3086], ["Nb", 0.7728, 0.7434, 0.6344], ["O", 0.8982, 0.7588, 0.0631], ["B", 0.5631, 0.9533, 0.1506], ["Nb", 0.2929, 0.2335, 0.3159], ["Nb", 0.0551, 0.7234, 0.0329], ["O", 0.6079, 0.0767, 0.6208], ["O", 0.0272, 0.8574, 0.8983], ["Nb", 0.5171, 0.6952, 0.2045], ["N", 0.7046, 0.8657, 0.9535], ["O", 0.625, 0.7983, 0.6964], ["Nb", 0.0172, 0.8687, 0.7239], ["Nb", 0.2073, 0.0284, 0.1639], ["Nb", 0.7942, 0.5065, 0.788], ["Nb", 0.762, 0.0315, 0.6317], ["O", 0.864, 0.1345, 0.2335], ["N", 0.8647, 0.9983, 0.0348], ["O", 0.3527, 0.13, 0.1798], ["O", 0.2587, 0.8794, 0.1754], ["O", 0.9437, 0.7427, 0.6707], ["N", 0.5663, 0.0444, 0.0653], ["O", 0.2052, 0.2942, 0.1703], ["O", 0.4384, 0.3139, 0.2909], ["O", 0.8204, 0.9034, 0.7078], ["N", 0.1777, 0.6189, 0.396], ["N", 0.0985, 0.3519, 0.9264], ["O", 0.6328, 0.4995, 0.8231], ["O", 0.8232, 0.8876, 0.2892], ["Nb", 0.0527, 0.1304, 0.6358], ["Nb", 0.8433, 0.2434, 0.7856], ["O", 0.672, 0.6813, 0.1324], ["Nb", 0.1105, 0.4775, 0.3796], ["N", 0.013, 0.2684, 0.7516], ["O", 0.4517, 0.5375, 0.9005], ["O", 0.5806, 0.9968, 0.8405], ["O", 0.2143, 0.5817, 0.8259], ["O", 0.5484, 0.9567, 0.4482], ["O", 0.5214, 0.5313, 0.1994], ["O", 0.7669, 0.9891, 0.4846], ["O", 0.8008, 0.3567, 0.876], ["O", 0.4153, 0.8362, 0.8829], ["O", 0.3561, 0.9587, 0.5881], ["O", 0.046, 0.5845, 0.9929], ["O", 0.3308, 0.0031, 0.0226], ["O", 0.9587, 0.1915, 0.9199], ["O", 0.1295, 0.4371, 0.635], ["Nb", 0.1864, 0.9357, 0.5497], ["Nb", 0.1187, 0.4021, 0.0991], ["O", 0.7472, 0.7705, 0.4843], ["N", 0.695, 0.3376, 0.2063], ["O", 0.1934, 0.8603, 0.4139], ["N", 0.0696, 0.4781, 0.2324], ["Nb", 0.6811, 0.8875, 0.3795], ["O", 0.8209, 0.611, 0.9012], ["Nb", 0.4604, 0.0583, 0.5355], ["Nb", 0.3252, 0.2152, 0.7584], ["Nb", 0.7453, 0.7162, 0.0036], ["B", 0.5598, 0.5712, 0.8742], ["N", 0.6011, 0.6807, 0.9049], ["O", 0.1785, 0.0937, 0.5355], ["O", 0.1095, 0.7174, 0.1837], ["O", 0.5929, 0.7615, 0.3263], ["Nb", 0.9971, 0.0219, 0.9434], ["O", 0.9425, 0.335, 0.1052], ["O", 0.2191, 0.3476, 0.3922], ["Nb", 0.3574, 0.8462, 0.0317], ["Nb", 0.8998, 0.9855, 0.1974], ["O", 0.8205, 0.3626, 0.6663]]}, "run_times": ["r²SCAN and HSE06 on the channel's crystal in our DFT code (4 atoms): 11 s on 16 vCPUs (Intel Xeon).", "melt, quench and vibrations of the glass with PET-MAD, 6 runs (102 atoms): 1,749 to 2,222 s each on 4 vCPUs (AMD EPYC).", "r²SCAN relaxation of the glass in our DFT code, 6 runs (102 atoms): 201 to 1,009 s each on 16 vCPUs (Intel Xeon).", "levels of the glass in our DFT code, once with HSE06 and twice with dielectric-dependent PBE0, 6 runs (102 atoms): 433 to 757 s each on 16 vCPUs (Intel Xeon).", "melt and quench of the insulator on the channel with PET-MAD, 10 runs (285 atoms): 523 to 1,616 s each on 16 vCPUs (AMD EPYC, Intel Xeon).", "r²SCAN relaxation of the stack in our DFT code, 10 runs (375 atoms): 685 to 2,504 s each on 16 vCPUs (Intel Xeon)."]}